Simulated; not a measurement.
{"material": "monolayer Bi₂Te₃ on RuAl(110)", "family": "contacts to monolayer semiconductors", "design": {"channel": "Bi2Te3", "contact": "RuAl", "face": null}, "system": "monolayer Bi₂Te₃ on RuAl(110)", "channel": "Bi₂Te₃", "contact": "RuAl", "contact_structure": "B2", "contact_face": "(110)", "method": "One unstrained sheet on a slab of the contact, relaxed in r²SCAN+rVV10 by our DFT code, with 0.1 eV of Gaussian smearing, from a structure that the learned potential PET-MAD had chosen and relaxed. The Fermi level and the electrostatic potential are from r²SCAN+rVV10 single points in our DFT code. The work of separation is from r²SCAN+rVV10 single points on the whole and its two parts, in our DFT code. The free sheet's HSE06 band edges, from our DFT code, with spin–orbit shifts from HSE06 runs with and without the coupling in our DFT code, are placed by the electrostatic potential at the sheet's innermost atoms. The values are the cells' weighted mean. The check against measurements used spin–orbit shifts from r²SCAN+rVV10 in VASP, and wasn't repeated with the shifts that are used here.", "check_against_measurements": {"summary": "Against published spectra of 18 monolayers on clean conductors (such as those of Bruix et al.), hole barriers were 0.20 eV off (root mean square, and 0.64 at worst), and the change from one channel to another 0.13 eV off, while three monolayer transistors' electron barriers (Xing et al. and Liu et al.) were 0.16 to 0.63 eV under the calculated ones. The change from one contact to another is much less sure: in those spectra it was 0.23 eV off, no better than predicting no change (0.20), and in devices, mostly of thicker flakes that were calculated as one sheet, it was 0.34 eV off against 0.42, a gain that rests on one laboratory's series, with only 5 of 14 large calculated changes measured at half their size or more. One more measured contact gave no result, as its relaxation didn't settle. A later comparison, with one spectrum each of MoSSe, WSSe, PtTe₂, phosphorene, arsenene and PbI₂ (such as that of Sakano et al.), was worse: their hole barriers were 0.38 eV off (0.73 for phosphorene), and a change of channel 0.41 eV, against 0.73 for predicting none. Beyond those, only the dichalcogenides of Mo and W, PtSe₂, InSe and GaSe were compared. The other properties, the metallic compounds and most of the other contacts weren't.", "properties": {"electron barrier": {"bar": "missed, with an error of 0.23 eV in a change of contact in spectra, against 0.20 for predicting no change, though it met the bar in devices and, over all the spectra, for a change of channel", "least_change_taken_as_resolved": "0.45 eV"}, "hole barrier": {"bar": "missed, with an error of 0.23 eV in a change of contact in spectra, against 0.20 for predicting no change, though it met the bar in devices and, over all the spectra, for a change of channel", "least_change_taken_as_resolved": "0.45 eV"}}, "failed": {"a barrier's change between two contacts, against spectra": "an error in a change of 0.23 eV, against a bar of 0.40 and 0.20 for predicting no change, though it beat that against devices"}}, "limits": "This is an ideal, clean and static contact to an undoped sheet, unlike a metal that is evaporated straight onto one. The free sheet's edges are moved rigidly, which leaves out the contact's screening of the gap and the mixing of their states. Barriers read from transistors can be far lower. Only pure Fe, Co and Ni have spin, and no charge density wave is looked for, though a contact's free top layer can relax into one. The sheet can shift one thin slab's work function by up to about 0.3 eV.", "caution": "Some of these results are doubtful; see the notes after them.", "definitions": "The electron barrier is the sheet's conduction edge less the Fermi level, and the hole barrier the Fermi level less its valence edge. The spacing is between the two facing planes of atoms. The work of separation parts the two without letting either relax.", "free_sheet": {"structure": "quintuple layer", "lattice_A": [4.372, 4.372], "ionisation_energy_eV": 5.577, "electron_affinity_eV": 5.139}, "values": {"electron_barrier_eV": -0.523, "hole_barrier_eV": 0.961, "work_function_of_slab_underside_eV": 4.784, "vacuum_level_change_on_adding_sheet_eV": -0.047, "rigid_work_of_separation_J_per_m2": 2.085, "spacing_between_outer_planes_A": 2.362}, "cells": [{"contact_thickness": "5 planes", "contact_strains": [0.0387, 0.0177], "area_A2": 66.22, "weight": 0.5, "values": {"electron_barrier_eV": -0.511, "hole_barrier_eV": 0.948, "work_function_of_slab_underside_eV": 4.786, "vacuum_level_change_on_adding_sheet_eV": -0.037, "rigid_work_of_separation_J_per_m2": 2.089, "spacing_between_outer_planes_A": 2.362}, "largest_force_eV_per_A": 0.03, "structure_from_learned_potential": {"cell_A": [[4.372, 0.0, 0.0], [-0.0, 15.145, 0.0], [0.0, 0.0, 32.524]], "symbols": ["Bi", "Bi", "Te", "Te", "Te", "Bi", "Bi", "Te", "Te", "Te", "Bi", "Bi", "Te", "Te", "Te", "Bi", "Bi", "Te", "Te", "Te", "Ru", "Ru", "Ru", "Ru", "Ru", "Al", "Al", "Al", "Al", "Al", "Ru", "Ru", "Ru", "Ru", "Ru", "Al", "Al", "Al", "Al", "Al", "Ru", "Ru", "Ru", "Ru", "Ru", "Al", "Al", "Al", "Al", "Al", "Ru", "Ru", "Ru", "Ru", "Ru", "Al", "Al", "Al", "Al", "Al", "Ru", "Ru", "Ru", "Ru", "Ru", "Al", "Al", "Al", "Al", "Al"], "positions_A": [[2.874, 9.805, 23.715], [2.843, 12.371, 19.578], [4.991, 11.039, 21.493], [3.006, 9.618, 17.682], [2.943, 12.289, 25.488], [5.126, 13.5, 23.693], [6.264, 16.695, 19.472], [7.367, 14.706, 21.673], [4.91, 13.342, 17.498], [4.878, 15.976, 25.524], [2.702, 17.27, 23.854], [2.515, 19.704, 19.716], [4.774, 18.571, 21.785], [4.08, 16.911, 17.404], [2.838, 19.848, 25.455], [5.012, 21.116, 23.695], [5.088, 23.48, 19.538], [7.273, 22.465, 21.673], [4.69, 20.946, 17.857], [5.03, 23.697, 25.413], [0.025, -0.014, 15.505], [-0.005, 3.03, 15.231], [0.019, 6.043, 15.314], [-0.053, 9.108, 15.328], [0.016, 12.145, 15.26], [2.241, 13.646, 15.153], [2.164, 1.495, 15.134], [2.193, 4.54, 15.188], [2.174, 7.551, 15.186], [2.143, 10.635, 15.157], [2.186, 0.0, 13.17], [2.186, 3.029, 13.17], [2.186, 6.058, 13.17], [2.186, 9.087, 13.17], [2.186, 12.116, 13.17], [0.0, 13.631, 13.187], [0.0, 1.514, 13.187], [0.0, 4.544, 13.187], [0.0, 7.573, 13.187], [0.0, 10.602, 13.187], [0.0, 0.0, 11.101], [0.0, 3.029, 11.101], [0.0, 6.058, 11.101], [0.0, 9.087, 11.101], [0.0, 12.116, 11.101], [2.186, 13.631, 11.108], [2.186, 1.514, 11.108], [2.186, 4.544, 11.108], [2.186, 7.573, 11.108], [2.186, 10.602, 11.108], [2.186, 0.0, 9.052], [2.186, 3.029, 9.052], [2.186, 6.058, 9.052], [2.186, 9.087, 9.052], [2.186, 12.116, 9.052], [0.0, 13.631, 9.028], [0.0, 1.514, 9.028], [0.0, 4.544, 9.028], [0.0, 7.573, 9.028], [0.0, 10.602, 9.028], [0.0, 0.0, 7.0], [0.0, 3.029, 7.0], [0.0, 6.058, 7.0], [0.0, 9.087, 7.0], [0.0, 12.116, 7.0], [2.186, 13.631, 7.013], [2.186, 1.514, 7.013], [2.186, 4.544, 7.013], [2.186, 7.573, 7.013], [2.186, 10.602, 7.013]]}, "structure_after_dft": {"cell_A": [[4.372, 0.0, 0.0], [-0.0, 15.145, 0.0], [0.0, 0.0, 32.524]], "symbols": ["Bi", "Bi", "Te", "Te", "Te", "Bi", "Bi", "Te", "Te", "Te", "Bi", "Bi", "Te", "Te", "Te", "Bi", "Bi", "Te", "Te", "Te", "Ru", "Ru", "Ru", "Ru", "Ru", "Al", "Al", "Al", "Al", "Al", "Ru", "Ru", "Ru", "Ru", "Ru", "Al", "Al", "Al", "Al", "Al", "Ru", "Ru", "Ru", "Ru", "Ru", "Al", "Al", "Al", "Al", "Al", "Ru", "Ru", "Ru", "Ru", "Ru", "Al", "Al", "Al", "Al", "Al", "Ru", "Ru", "Ru", "Ru", "Ru", "Al", "Al", "Al", "Al", "Al"], "positions_A": [[2.834, 9.748, 23.713], [2.759, 12.37, 19.617], [4.973, 10.99, 21.547], [2.919, 9.608, 17.638], [2.912, 12.219, 25.454], [5.098, 13.434, 23.667], [6.277, 16.601, 19.428], [7.36, 14.643, 21.658], [4.825, 13.353, 17.524], [4.862, 15.976, 25.474], [2.67, 17.264, 23.824], [2.509, 19.64, 19.707], [4.765, 18.524, 21.741], [4.097, 16.918, 17.397], [2.766, 19.861, 25.357], [4.96, 21.117, 23.612], [5.03, 23.421, 19.436], [7.187, 22.443, 21.585], [4.696, 20.869, 17.842], [5.009, 23.625, 25.416], [0.019, -0.02, 15.509], [-0.009, 3.017, 15.216], [0.02, 6.026, 15.289], [-0.042, 9.138, 15.334], [0.012, 12.167, 15.253], [2.23, 13.648, 15.152], [2.159, 1.504, 15.136], [2.193, 4.54, 15.183], [2.192, 7.534, 15.175], [2.142, 10.654, 15.131], [2.186, 0.0, 13.162], [2.186, 3.029, 13.162], [2.186, 6.058, 13.162], [2.186, 9.087, 13.162], [2.186, 12.116, 13.162], [0.0, 13.631, 13.208], [0.0, 1.514, 13.208], [0.0, 4.544, 13.208], [0.0, 7.573, 13.208], [0.0, 10.602, 13.208], [0.0, 0.0, 11.129], [0.0, 3.029, 11.129], [0.0, 6.058, 11.129], [0.0, 9.087, 11.129], [0.0, 12.116, 11.129], [2.186, 13.631, 11.112], [2.186, 1.514, 11.112], [2.186, 4.544, 11.112], [2.186, 7.573, 11.112], [2.186, 10.602, 11.112], [2.186, 0.0, 9.068], [2.186, 3.029, 9.068], [2.186, 6.058, 9.068], [2.186, 9.087, 9.068], [2.186, 12.116, 9.068], [0.0, 13.631, 9.063], [0.0, 1.514, 9.063], [0.0, 4.544, 9.063], [0.0, 7.573, 9.063], [0.0, 10.602, 9.063], [0.0, 0.0, 7.013], [0.0, 3.029, 7.013], [0.0, 6.058, 7.013], [0.0, 9.087, 7.013], [0.0, 12.116, 7.013], [2.186, 13.631, 7.03], [2.186, 1.514, 7.03], [2.186, 4.544, 7.03], [2.186, 7.573, 7.03], [2.186, 10.602, 7.03]]}}, {"contact_thickness": "6 planes", "contact_strains": [0.0387, 0.0177], "area_A2": 66.22, "weight": 0.5, "values": {"electron_barrier_eV": -0.536, "hole_barrier_eV": 0.973, "work_function_of_slab_underside_eV": 4.783, "vacuum_level_change_on_adding_sheet_eV": -0.056, "rigid_work_of_separation_J_per_m2": 2.081, "spacing_between_outer_planes_A": 2.362}, "largest_force_eV_per_A": 0.031, "structure_from_learned_potential": {"cell_A": [[4.372, 0.0, 0.0], [-0.0, 15.145, 0.0], [0.0, 0.0, 34.44]], "symbols": ["Bi", "Bi", "Te", "Te", "Te", "Bi", "Bi", "Te", "Te", "Te", "Bi", "Bi", "Te", "Te", "Te", "Bi", "Bi", "Te", "Te", "Te", "Ru", "Ru", "Ru", "Ru", "Ru", "Al", "Al", "Al", "Al", "Al", "Ru", "Ru", "Ru", "Ru", "Ru", "Al", "Al", "Al", "Al", "Al", "Ru", "Ru", "Ru", "Ru", "Ru", "Al", "Al", "Al", "Al", "Al", "Ru", "Ru", "Ru", "Ru", "Ru", "Al", "Al", "Al", "Al", "Al", "Ru", "Ru", "Ru", "Ru", "Ru", "Al", "Al", "Al", "Al", "Al", "Ru", "Ru", "Ru", "Ru", "Ru", "Al", "Al", "Al", "Al", "Al"], "positions_A": [[3.232, 10.949, 25.733], [3.112, 13.452, 21.532], [5.277, 12.2, 23.555], [3.755, 10.845, 19.553], [3.314, 13.48, 27.44], [5.494, 14.753, 25.715], [5.552, 17.286, 21.599], [7.723, 15.909, 23.558], [5.185, 14.822, 19.815], [5.411, 17.297, 27.334], [3.23, 18.55, 25.565], [3.108, 21.188, 21.445], [5.356, 19.892, 23.524], [3.442, 18.548, 19.81], [3.376, 21.031, 27.34], [5.556, 22.328, 25.631], [5.814, 25.023, 21.578], [7.843, 23.612, 23.542], [5.089, 22.49, 19.559], [5.376, 24.835, 27.435], [0.026, -0.01, 17.363], [-0.033, 3.05, 17.371], [0.029, 6.078, 17.351], [0.001, 9.084, 17.549], [-0.021, 12.105, 17.343], [2.2, 13.619, 17.237], [2.186, 1.51, 17.24], [2.16, 4.555, 17.229], [2.256, 7.588, 17.197], [2.126, 10.585, 17.203], [2.186, 0.0, 15.236], [2.186, 3.029, 15.236], [2.186, 6.058, 15.236], [2.186, 9.087, 15.236], [2.186, 12.116, 15.236], [0.0, 13.631, 15.269], [0.0, 1.514, 15.269], [0.0, 4.544, 15.269], [0.0, 7.573, 15.269], [0.0, 10.602, 15.269], [0.0, 0.0, 13.192], [0.0, 3.029, 13.192], [0.0, 6.058, 13.192], [0.0, 9.087, 13.192], [0.0, 12.116, 13.192], [2.186, 13.631, 13.164], [2.186, 1.514, 13.164], [2.186, 4.544, 13.164], [2.186, 7.573, 13.164], [2.186, 10.602, 13.164], [2.186, 0.0, 11.091], [2.186, 3.029, 11.091], [2.186, 6.058, 11.091], [2.186, 9.087, 11.091], [2.186, 12.116, 11.091], [0.0, 13.631, 11.127], [0.0, 1.514, 11.127], [0.0, 4.544, 11.127], [0.0, 7.573, 11.127], [0.0, 10.602, 11.127], [0.0, 0.0, 9.062], [0.0, 3.029, 9.062], [0.0, 6.058, 9.062], [0.0, 9.087, 9.062], [0.0, 12.116, 9.062], [2.186, 13.631, 9.022], [2.186, 1.514, 9.022], [2.186, 4.544, 9.022], [2.186, 7.573, 9.022], [2.186, 10.602, 9.022], [2.186, 0.0, 7.0], [2.186, 3.029, 7.0], [2.186, 6.058, 7.0], [2.186, 9.087, 7.0], [2.186, 12.116, 7.0], [0.0, 13.631, 7.02], [0.0, 1.514, 7.02], [0.0, 4.544, 7.02], [0.0, 7.573, 7.02], [0.0, 10.602, 7.02]]}, "structure_after_dft": {"cell_A": [[4.372, 0.0, 0.0], [-0.0, 15.145, 0.0], [0.0, 0.0, 34.44]], "symbols": ["Bi", "Bi", "Te", "Te", "Te", "Bi", "Bi", "Te", "Te", "Te", "Bi", "Bi", "Te", "Te", "Te", "Bi", "Bi", "Te", "Te", "Te", "Ru", "Ru", "Ru", "Ru", "Ru", "Al", "Al", "Al", "Al", "Al", "Ru", "Ru", "Ru", "Ru", "Ru", "Al", "Al", "Al", "Al", "Al", "Ru", "Ru", "Ru", "Ru", "Ru", "Al", "Al", "Al", "Al", "Al", "Ru", "Ru", "Ru", "Ru", "Ru", "Al", "Al", "Al", "Al", "Al", "Ru", "Ru", "Ru", "Ru", "Ru", "Al", "Al", "Al", "Al", "Al", "Ru", "Ru", "Ru", "Ru", "Ru", "Al", "Al", "Al", "Al", "Al"], "positions_A": [[2.669, 11.244, 25.872], [2.505, 13.597, 21.748], [4.766, 12.51, 23.788], [4.009, 10.847, 19.429], [2.766, 13.825, 27.401], [4.977, 15.103, 25.656], [5.063, 17.384, 21.452], [7.185, 16.399, 23.625], [4.698, 14.826, 19.877], [5.018, 17.605, 27.452], [2.84, 18.856, 25.731], [2.781, 21.49, 21.654], [4.987, 20.097, 23.581], [2.946, 18.729, 19.672], [2.92, 21.339, 27.462], [5.108, 22.555, 25.68], [6.186, 25.716, 21.481], [7.38, 23.77, 23.654], [4.85, 22.46, 19.56], [4.864, 25.081, 27.509], [0.016, -0.028, 17.326], [-0.045, 3.079, 17.367], [0.008, 6.108, 17.303], [0.005, 9.071, 17.536], [-0.01, 12.108, 17.263], [2.191, 13.629, 17.216], [2.188, 1.478, 17.207], [2.134, 4.597, 17.162], [2.226, 7.59, 17.183], [2.144, 10.594, 17.164], [2.186, 0.0, 15.196], [2.186, 3.029, 15.196], [2.186, 6.058, 15.196], [2.186, 9.087, 15.196], [2.186, 12.116, 15.196], [0.0, 13.631, 15.243], [0.0, 1.514, 15.243], [0.0, 4.544, 15.243], [0.0, 7.573, 15.243], [0.0, 10.602, 15.243], [0.0, 0.0, 13.167], [0.0, 3.029, 13.167], [0.0, 6.058, 13.167], [0.0, 9.087, 13.167], [0.0, 12.116, 13.167], [2.186, 13.631, 13.138], [2.186, 1.514, 13.138], [2.186, 4.544, 13.138], [2.186, 7.573, 13.138], [2.186, 10.602, 13.138], [2.186, 0.0, 11.074], [2.186, 3.029, 11.074], [2.186, 6.058, 11.074], [2.186, 9.087, 11.074], [2.186, 12.116, 11.074], [0.0, 13.631, 11.103], [0.0, 1.514, 11.103], [0.0, 4.544, 11.103], [0.0, 7.573, 11.103], [0.0, 10.602, 11.103], [0.0, 0.0, 9.046], [0.0, 3.029, 9.046], [0.0, 6.058, 9.046], [0.0, 9.087, 9.046], [0.0, 12.116, 9.046], [2.186, 13.631, 9.009], [2.186, 1.514, 9.009], [2.186, 4.544, 9.009], [2.186, 7.573, 9.009], [2.186, 10.602, 9.009], [2.186, 0.0, 6.97], [2.186, 3.029, 6.97], [2.186, 6.058, 6.97], [2.186, 9.087, 6.97], [2.186, 12.116, 6.97], [0.0, 13.631, 7.005], [0.0, 1.514, 7.005], [0.0, 4.544, 7.005], [0.0, 7.573, 7.005], [0.0, 10.602, 7.005]]}}], "notes_on_the_results": {"notes": ["a negative electron barrier means that there is none, and its size is overstated, by up to 0.79 eV, since in the slab's own method, which has no spin–orbit coupling, that band begins to fill so much later", "a bond in the sheet has changed by over 10%, so the barriers only say where the free sheet's edges would lie"]}, "run_times": ["starting structure from the learned potential PET-MAD, 2 runs (70 to 80 atoms): 60 to 78 s each on 16 vCPUs (AMD EPYC).", "r²SCAN+rVV10 relaxation in our DFT code, 2 runs (70 to 80 atoms): 524 to 3,649 s each on 16 vCPUs (AMD EPYC, Intel Xeon).", "r²SCAN+rVV10 single point in our DFT code, 2 runs (70 to 80 atoms): 119 to 136 s each on 60 vCPUs (AMD EPYC, Intel Xeon).", "r²SCAN+rVV10 single points on the whole and its two parts in our DFT code, 2 runs (70 to 80 atoms): 284 to 299 s each on 16 vCPUs (AMD EPYC).", "HSE06 run on the free sheet of Bi₂Te₃ for its spin–orbit shifts, without the coupling, started from r²SCAN, in our DFT code (5 atoms): 61 s on 16 vCPUs (Intel Xeon).", "HSE06 run on the free sheet of Bi₂Te₃ for its spin–orbit shifts, with the coupling, started from r²SCAN, in our DFT code (5 atoms): 1,877 s on 16 vCPUs (Intel Xeon)."]}